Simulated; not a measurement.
{"formula": "RbIF6", "space_group": "R-3", "property": "spin–orbit splittings at the band edges", "method": {"name": "r²SCAN with spin–orbit coupling", "program": "dft", "known_error": "In our tests on 11 semiconductors with no atom heavier than tellurium, r²SCAN's split-off energies were typically 5% under the measured ones (in Carrier and Wei, arXiv:cond-mat/0403409), while its gaps are usually too narrow, and its spin splittings have had only one test against measurement (Sakano et al., arXiv:1205.3005)."}, "notes": ["The bands, and so the gap, were made self-consistent with spin–orbit coupling, with no atom moved.", "The crystal has an inversion, which with time reversal keeps every level twofold, so no band's spins are split.", "Coordinates of k are in the reciprocal axes of the conventional cell.", "The remaining notes are on the crystal's structure and ground state.", "The gap of a halide in r²SCAN is typically 25 to 35% too narrow, by our tests.", "With spin–orbit coupling a gap in r²SCAN is usually too narrow, so it needn't be nearer the real one than the gap without."], "structure": {"cell": {"a": 7.73, "c": 7.822}, "sites": [["Rb", "3a", 0, 0, 0], ["I", "3b", 0, 0, 0.5], ["F", "18f", 0.0567, 0.2288, 0.6538]], "relaxed_in": "r²SCAN", "starting_structure": "a calculated one, made by putting other elements into a structure from the Materials Project or the Crystallography Open Database and relaxing it with the learned potential PET-OMat"}, "values": {"r²SCAN_gap_without_the_coupling_eV": 4.32, "r²SCAN_gap_with_the_coupling_eV": 3.93, "valence_top_at": "near k = (0.02, 0, 0.9)", "conduction_bottom_at": "zone-boundary point k = (0.5, 0, 0.5)", "valence_spin_splitting_meV": 0, "valence_spin_splitting_coefficient_α_eV_Å": 0, "conduction_spin_splitting_meV": 0, "conduction_spin_splitting_coefficient_α_eV_Å": 0}, "ground_state": {"method": "r²SCAN", "program": "dft", "energy_above_hull_meV_per_atom": 9, "magnetic_order": "none"}, "notes_on_the_results": {"notes": ["Without the coupling, the conduction edge at the zone-boundary point k = (0.5, 0, 0.5) has three levels within 795 meV. With it, the second pair of levels there lies 824 meV higher than the first, and the third 1.35 eV higher. The closest fit to one threefold level has a split-off energy of 940 meV. That doesn't count as a value, since levels so far apart may be unrelated, and fit by chance.", "Without the coupling, the valence edge isn't a threefold level that lies clear of the other bands, so it gets no split-off energy."]}, "run_times": {"this_property": ["r²SCAN+SOC single point with band energies (8 atoms, 81 k-points, with a search for the band edges over many further k-points): 8 s on 16 vCPUs (AMD EPYC)."]}}